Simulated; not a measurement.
{"formula": "MgCr2V2S8", "space_group": "Imm2", "property": "magnetocrystalline anisotropy and orbital moments", "method": {"name": "r²SCAN with spin–orbit coupling, by second variation with a local stand-in for r²SCAN's exchange–correlation kernel in the spins' response", "program": "dft", "known_error": "Our tests hardly cover such a crystal, and so don't give its error."}, "notes": ["Orbital moments are means over a site's atoms, within atomic spheres, in second variation, and positive where parallel to the atom's spin.", "The finest k-mesh has 512 points, with 138 empty bands and a smearing of 0.05 eV.", "The anisotropy is for 0 K, and includes the dipolar energy. We haven't tested the orbital moments against measurements.", "An element's sites are numbered as they come in the structure.", "The remaining notes are on the crystal's structure and ground state.", "r²SCAN can choose the wrong magnetic order, or give one to a crystal that really has none."], "caution": "Some of these results are doubtful; see the notes after them.", "values": {"anisotropy_constant_MJ_per_m3": 0.049, "anisotropy_energy_meV_per_magnetic_atom": 0.019, "easy_axis": "a", "hard_axis": "c", "direction_is_clear_of_the_known_error": false, "spin_magnetisation_T": 0.38, "orbital_moments_μB": {"spins along a": {"Cr": -0.017, "V": -0.023, "S3": 0.002}, "spins along b": {"Cr": -0.019, "V": -0.016, "S3": 0.001}}}, "structure": {"cell": {"a": 6.93, "b": 7.131, "c": 9.887}, "sites": [["Mg", "2a", 0, 0, 0], ["Cr", "4d", 0, 0.2447, 0.3695], ["V", "4c", 0.217, 0, 0.6018], ["S", "4c", 0.2405, 0, 0.3719], ["S", "4c", 0.2734, 0, 0.853], ["S", "4d", 0, 0.2437, 0.6154], ["S", "4d", 0, 0.2818, 0.1286]], "relaxed_in": "r²SCAN", "starting_structure": "a calculated one from the Materials Project"}, "ground_state": {"method": "r²SCAN", "program": "dft", "energy_above_hull_meV_per_atom": 45, "magnetic_order": "ferromagnetic"}, "notes_on_the_results": {"notes": ["These values may be far off, even in sign, since it is an insulator whose V has 0 of one spin's d orbitals, and none of the other's, over 80% full.", "Spin–orbit coupling is added to the collinear state by second variation. In r²SCAN the spin moments within atomic spheres are Cr 2.71, V 1.18, S1 −0.11, S2 −0.09, S3 −0.10, S4 −0.09 μB. The magnetic atoms are taken to be those of Cr and V. Without spin–orbit coupling, and on a rough k-mesh, the gap is about 0.2 eV.", "The easiest direction comes out as a. Spins along b cost 0.0187 meV per magnetic atom more, and along c, the hardest, 0.0475. The barrier between the first two is K = 0.049 MJ/m³, to within about 0.007 from the k-points and their smearing. K is less than semilocal functionals usually miss by in an insulator, so which direction is easier isn't settled.", "In meV per magnetic atom, the energy along b less that along a is made of +0.0292 from spin–orbit coupling in second variation and −0.0106 from the dipolar fields of every atom's moment, an anion's too (without a sample's shape). Half the change in each element's spin–orbit energy is Mg −0.0002, Cr +0.0016, V +0.0132, S +0.0140. That splits what two elements cause together equally between them, and would add up to the first part if second order were exact.", "The anisotropy field 2|K|/M would be 0.322 T and the hardness 0.65, but no field, magnetic hardness or energy product is given as a value, since K's sign isn't settled.", "The DFT code's own check of how the spins respond is poor here, so second variation may be far off a self-consistent result.", "The remaining notes are on the crystal's structure and ground state.", "Calculated moments can open a gap as narrow as this crystal's in one that is really a metal, as r²SCAN's do in TaSe₂, though a real gap may also be wider."]}, "run_times": {"this_property": ["r²SCAN single point with force-theorem magnetic anisotropy (13 atoms, 4×4×4 k-mesh, spin-polarised): 2.0 min on 4 vCPUs (AMD EPYC).", "r²SCAN single point with force-theorem magnetic anisotropy (13 atoms, 4×4×4 k-mesh, 8×8×8 k-mesh for the non-self-consistent bands, spin-polarised): 2.1 min on 16 vCPUs (AMD EPYC).", "pymatgen, Ewald sums of magnetic dipoles: 1 s on 4 vCPUs (AMD EPYC).", "Together these used 42 vCPU-minutes."]}}